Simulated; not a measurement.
{"formula": "YAuAl4Si2", "space_group": "R-3m", "property": "optical response and colour of a metal", "method": {"name": "r²SCAN", "program": "dft", "known_error": "In our tests on 21 metals, its reflectance near 633 nm missed the measured one by 4 percentage points in the median, but by 19 to 28 in copper, TiN and AuAl₂, and in an earlier test by 38 in VN."}, "notes": ["The spectrum is that of independent particles, without local fields or spin–orbit coupling. The free electrons' damping isn't calculated, but taken as 0.1 eV. The transitions between bands are smeared by 0.1 eV, and their lifetimes, which would smooth peaks and dips, are left out.", "A reflectance is a flat surface's at normal incidence, and the colour is that of its mirror reflection in daylight. They and ε are means over polarisations. The film is free-standing and has that mean ε, and the sunlight is AM1.5G. The sphere is far smaller than the wavelength, and a value for a range is a mean over photon energy.", "The lowest plasmon is taken as the first energy at which ε₁ rises through zero with an ε₂ under 2, or under 5 if that zero is sharp. The strongest peak of energy loss can lie far higher. Over 8 eV ε₁ often grazes zero, so the plasmon can be many eV wide, and another zero could have counted. Its energy hasn't been tested against measurement."], "structure": {"cell": {"a": 4.179, "c": 30.724}, "sites": [["Y", "3a", 0, 0, 0], ["Au", "3b", 0, 0, 0.5], ["Al", "6c", 0, 0, 0.1937], ["Al", "6c", 0, 0, 0.4154], ["Si", "6c", 0, 0, 0.2771]], "relaxed_in": "r²SCAN", "starting_structure": "a guess, made by putting other elements into another crystal's structure, and relaxing or resizing it with learned potentials"}, "values": {"unscreened_plasma_energy_of_free_electrons_eV": 4.15, "least_unscreened_plasma_energy_over_polarisations_eV": 2.13, "polarisation_of_plasmon_and_onset": "across c", "lowest_plasmon_eV": 15.51, "interband_onset_eV": null, "reflectance_percent": {"450 nm": 50, "550 nm": 52, "633 nm": 48, "650 nm": 47}, "permittivity_at_633_nm": {"ε1": 14, "ε2": 20}, "interband_ε2": {"0.5 eV": 21, "0.75 eV": 19, "1 eV": 11, "1.25 eV": 12, "1.5 eV": 14, "2 eV": 20, "3 eV": 16, "5 eV": 9.5}, "colour_CIELAB": {"L*": 77, "a*": -4, "b*": 1, "C*": 4}, "sunlight_absorbed_by_an_opaque_piece_percent": 49, "daylight_through_a_10_nm_film_percent": 19, "width_of_hyperbolic_range_eV": 0.14, "absorption_of_a_small_sphere_in_water_um2_per_um3": {"400 to 700 nm": 11, "700 to 1350 nm": 6.4}, "mean_interband_ε2_from_800_to_2500_nm": 15}, "ground_state": {"method": "r²SCAN", "program": "dft", "energy_above_hull_meV_per_atom": 0, "magnetic_order": "none"}, "notes_on_the_results": {"notes": ["The free electrons' plasma energy is 4.15 eV (4.9 across c and 2.1 along c). The plasmon is given for light polarised across c, where the crystal conducts best. That polarisation's ε₁ first rises through zero at 1.21 eV, but with an ε₂ of 10 that is too damped to count as a plasmon. The lowest zero that is sharp, or has little loss, is the plasmon at 15.51 eV.", "Up to 8 eV, the mean ε₂ of the transitions between bands has local peaks of 21 at 0.6 eV, 24 at 2.3 eV and 20 at 3.9 eV. For light polarised across c, the ε₂ of the transitions between bands is already over 1 at 0.3 eV, the lowest energy that is looked at, so no onset is given. A clear window, in which it stays under 1 just above the plasmon, is looked for only where the plasmon lies under 5 eV.", "At 633 nm, by axis, ε is 11 + 15i across c and 20 + 28i along c. Depending on the polarisation, it reflects 44% across c and 54% along c, a contrast of 10 points.", "Between 0.5 and 5 eV, a small sphere of it in water absorbs with its most prominent peak at 1.17 eV, where its cross-section for each volume is 8.4 μm² per μm³ and ε is −1.6 + 10i for the polarisation that absorbs most. By 5 eV that cross-section has risen further, to 48. The sphere's plasmon needs ε₁ near −3.5 and a small ε₂.", "From 0.80 eV to 0.94 eV the crystal is hyperbolic: ε₁ is negative for one polarisation and positive for another, and in both larger in size than ε₂. The loss matters least at 0.86 eV, where ε is −20 + 17i across c and 18 + 15i along c. Its lower end is set by the positive ε₁, and just beyond it ε is 17 + 17i along c. Its upper end is set by the negative ε₁, and just beyond it ε is −13 + 13i across c."]}, "run_times": {"this_property": ["r²SCAN single point with independent-particle optics (8 atoms, 432 k-points, 77 bands, k·p interpolation between the k-points): 51 s on 4 vCPUs (AMD EPYC)."]}}